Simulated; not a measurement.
{"formula": "ZrSnTe4", "space_group": "Cmc2_1", "property": "effective masses", "method": {"name": "r²SCAN+rVV10 without spin–orbit coupling or phonons, as the bare bands' conductivity masses, averaged over each edge's carriers at 300 K", "program": "The DFT code and BoltzTraP2 26.3.1", "known_error": "In our tests against HSE06 with spin–orbit coupling, r²SCAN's mean masses were 8% off for the electrons of 12 semiconductors and 13% off for the holes of nine, which were mostly too light."}, "notes": ["The layers lie in the ac plane.", "A carrier's mass is the harmonic mean over directions.", "The distance to the next band is the least at one k-point, among the states within 0.1 eV of the edge.", "Spin–orbit coupling on its heavy atoms can change the masses markedly.", "Coordinates of k are in the reciprocal axes of the conventional cell."], "caution": "The crystal's structure or ground state is in some doubt; see the notes after the results.", "values": {"electron_mass_mₑ": 0.45, "electron_masses_by_direction_mₑ": {"along a": 0.32, "along c": 0.57, "along b": 0.59}, "electron_mass_within_layers_mₑ": 0.41, "electron_density_of_states_mass_mₑ": 0.78, "effective_density_of_conduction_states_at_300_K_per_cm3": 1.7e+19, "conduction_bottom_at": "zone-boundary point k = (0, 0, 0.5)", "distance_to_the_next_conduction_band_eV": 0.0, "hole_mass_mₑ": 0.44, "hole_masses_by_direction_mₑ": {"along c": 0.23, "along b": 0.72, "along a": 0.93}, "hole_mass_within_layers_mₑ": 0.36, "hole_density_of_states_mass_mₑ": 0.63, "effective_density_of_valence_states_at_300_K_per_cm3": 1.2e+19, "valence_top_at": "zone-boundary point k = (0, 1, 0)", "distance_to_the_next_valence_band_eV": 0.34}, "structure": {"cell": {"a": 4.075, "b": 16.439, "c": 11.46}, "sites": [["Zr", "4a", 0, 0.1497, 0], ["Sn", "4a", 0, 0.2754, 0.1899], ["Te", "4a", 0, 0.1099, 0.7364], ["Te", "4a", 0, 0.2256, 0.4306], ["Te", "4a", 0, 0.4, 0.6811], ["Te", "4a", 0, 0.4821, 0.4737]], "relaxed_in": "r²SCAN+rVV10", "starting_structure": "a calculated one, made by putting other elements into a structure from the Materials Project or the Crystallography Open Database and relaxing it with the learned potential PET-OMat"}, "ground_state": {"method": "r²SCAN+rVV10", "program": "dft", "energy_above_hull_meV_per_atom": 5, "magnetic_order": "none"}, "notes_on_the_results": {"notes": ["Two bands meet at the conduction bottom.", "The remaining notes are on the crystal's structure and ground state.", "In r²SCAN+rVV10, a gap as narrow as this crystal's is often half the real one, or less."]}, "run_times": {"this_property": ["r²SCAN+rVV10 single point with band energies, 6 runs (12 atoms, 81 k-points): from 16 s (bands at 34 k-points) to 59 s (bands at 320 k-points) on 16 vCPUs (AMD EPYC), summing to 4.1 min.", "r²SCAN+rVV10 single point with band energies (12 atoms, 81 k-points, bands at 1 k-point): 30 s on 4 vCPUs (AMD EPYC).", "BoltzTraP2, band interpolation and Boltzmann transport (12 atoms, 4 bands, 679 irreducible k-points): 16 s on 4 vCPUs (AMD EPYC).", "Together these used 69 vCPU-minutes."]}}